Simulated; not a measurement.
{"property": "formation energy and charge levels of a defect in a 2D semiconductor or insulator", "host": "monolayer PdSe₂ (pentagonal)", "formula": "PdSe2", "defect": "vanadium (V) on a site of Pd beside a vacancy on a site of Se", "symbol": "V_Pd–v_Se", "series": ["Atoms on a site of Pd, beside a vacancy on a site of Se, in monolayer PdSe₂, with what is put in changing", "Monolayers with V on the site of a cation beside a vacancy on the site of an anion, with the host changing"], "method": "Plane-wave PAW DFT in our DFT code, on a free-standing monolayer that repeats only in its plane, with no symmetry and no vibrations. r²SCAN+rVV10 made 122 rough relaxations in a cell of 48 sites at one k-point, from different sites, remade bonds, random moves and net spins, and from the lowest neutral shapes among 120 relaxations in a learned potential. The search had no starts from the learned potential PET-MAD. In 3,051 other cases its starts gave a neutral form over 0.1 eV (4% of a typical gap) below the other first starts' in 1.0%, and such a form of another defect in 2.4%. That test covered only neutral states. r²SCAN+rVV10 relaxed the lowest few at each charge in the main cell of 72 sites at Γ, and HSE06, which has no dispersion here, relaxed the lowest few of those, and each charge's shape at the next. r²SCAN+rVV10 also tried HSE06's lowest. rev-vdW-DF2 relaxed only r²SCAN+rVV10's lowest, or failing that HSE06's. Each of these three functionals has its own lattice, which is held. Forces were brought under 0.025 eV/Å. The charges from −2 to +2 were tried. The screened hybrid is a single point on HSE06's structure. It is r²SCAN with a share of exact exchange that follows the sheet's calculated screening, from 7% at short range to 100% at long range. Spin–orbit coupling is only in the values that name it, which are single points with any moment along the normal. Each listed charge's lowest state in the main cell was tested by our DFT code's search for lower electronic states. A charged cell is corrected to a lone defect by our own form of the dielectric-slab correction (after Komsa and others, Phys. Rev. X 4, 031044), with r²SCAN+rVV10's static polarisabilities and the far atoms' potentials. VASP 6.6.1 repeated r²SCAN+rVV10's structures as single points.", "lab_check_and_known_error": "This kind missed its lab check for levels, sites and ionisation energies, and passed it for the type of doping. The levels were measured by tunnelling in Mo and W dichalcogenides on substrates, while these sheets are free, and are themselves uncertain by 0.1 to 0.35 eV. With spin–orbit shifts added, HSE06's one-electron levels missed 21 measured depths by 0.30 eV on average (14% of the gap, against a mark of 10%), mostly by being shallower, and ordered 87% of clearly different pairs rightly. Its charge transition levels missed 12 by 0.29 eV (15%), the screened hybrid's by 0.27 (14%), and both ordered only 55% rightly. HSE06 had the measured type of doping in 24 of 26 cases, and the site, shape or spin in 10 of 14, some of them measured on thicker crystals, and two hosts' ionisation energies missed by 3% on average. Before doubtful measurements were set aside those were 25 of 29, 10 of 15 and, for three hosts, 6%. No formation energy was checked against a measurement. In r²SCAN+rVV10, and mostly in Mo and W dichalcogenides, a cell about twice as large moved formation energies and levels by 0.02 eV on average (under 1% of the mean energy or gap), though a shallow carrier's can move by 0.2. In that functional VASP repeated 49 formation energies to 0.02 eV on average (0.7% of their mean size), and 99 levels to under 0.01 eV (0.3% of the gap). In 59 cases from across this kind, a search with three times the starts found an HSE06 state that was over 0.1 eV lower (4% of a typical gap) at 10 of 195 charges, by up to 0.85 eV, though at none in a Mo or W dichalcogenide.", "definitions": "A defect counts as named while its guests stay near their sites and no other atom leaves its own by most of a bond. Other defects of the same atoms, such as swaps, weren't searched in full. Charge transition levels are thermodynamic, between the lowest shapes and spins found at each charge, and include the weakly screened energy of charging a sheet in vacuum. Of the band gaps, only the screened hybrid's and G₀W₀'s have that energy too, so a level just beyond another method's edge (a negative depth) can be inside a free sheet's gap. The screened hybrid's depths can be a few tenths of an eV too large, as its gap is mostly wider than G₀W₀'s and lacks spin–orbit coupling. A substrate or a dielectric would narrow the gap, and make donors and acceptors shallower. A carrier spreads over the cell if its mean weight on the outer half of the atoms is over 60% of that on all. A charge that is only such a carrier isn't counted, and a method that doesn't hold a charge has no value for its levels. A defect that is positive at mid-gap acts as a donor, and one that is negative as an acceptor, while a neutral one may still be a deep trap. There two charges are given where a level lies within 0.1 eV, and a neutral defect's spread carrier counts as given up. The screening length is 2π times the in-plane polarisability. One-electron levels are Kohn–Sham eigenvalues above that method's valence band, aligned by the far atoms with no charge correction. They're among the ten bands on either side of the last filled one, less those that spread over the cell. Without spin or spin–orbit coupling each holds two electrons. HSE06's solid reservoirs have r²SCAN+rVV10's cells, which are scaled to its own minimum unless they hold layers, chains or molecules. In a limit that is rich in one of the host's elements, the monolayer sets the other's, and no further compound is considered. A method in which the monolayer is unstable against its elements has no such limits. Heights count from the bent sheet, and nearest atoms are in Å from the defect's middle, with z along the normal. Moments are Hirshfeld's. A small v is a vacancy.", "notes": ["HSE06 suits metals poorly, so its formation energies that rest on metallic Pd are less sure, though the levels don't rest on that. In HSE06, r²SCAN+rVV10 and rev-vdW-DF2 that metal has a cohesion of about 3.0, 4.4 and 4.0 eV an atom.", "HSE06 suits metals poorly, so its formation energies that rest on metallic vanadium are less sure, though the levels don't rest on that. In HSE06, r²SCAN+rVV10 and rev-vdW-DF2 that metal has a cohesion of about 3.5, 4.9 and 5.6 eV an atom.", "In r²SCAN+rVV10 neutral V_Pd–v_Se is metastable, since the same atoms are lower as another defect, which is described at the end. No barrier between them was calculated, and no other neutral value is of that form.", "V_Pd–v_Se(-1) is counted, in r²SCAN+rVV10 and the runs that start from it, with another shape. There: One Se lies 1.20 Å outwards and 0.61 Å sideways from a site of Se, with 1 V at 2.29 Å and 1 Pd at 2.49 Å. From it, that site's other neighbours are 1 Se at 3.58 Å. One Se lies 0.65 Å from the sheet's middle plane, in a hollow, with 3 Pd at 2.45, 2.51 and 2.67 Å. One V lies 0.13 Å along the normal and 0.90 Å sideways from a site of Pd, with 4 Se at 2.29, 2.49, 2.56 and 2.60 Å and 1 Pd at 3.28 Å. A site of Se is empty. A site of Se is empty, and around it Pd–Pd is 3.99 Å, against 4.06 Å in the perfect sheet. The sheet bends by 0.5 Å across the cell.", "V_Pd–v_Se(-1) has another spin within 0.05 eV in HSE06, so its spin is undecided.", "V_Pd–v_Se(-1) has opposed moments in HSE06, which favours them, so it may be a broken-symmetry stand-in for the true spin state. Its largest moment is 2.8 μB there, and 2.0 in r²SCAN+rVV10.", "At the charge +2, HSE06 didn't hold a further hole at the defect.", "In HSE06 the level to the charge -2 lies well inside the conduction band, and isn't listed."], "host_values": {"lattice_constants_Å": {"HSE06": [5.681, 5.846], "r²SCAN+rVV10": [5.642, 5.846], "rev-vdW-DF2": [5.678, 5.882]}, "bonds_in_HSE06_Å": {"Se–Se": [2.37], "Pd–Se": [2.43, 2.44]}, "band_gap_eV": {"HSE06": 2.21, "screened hybrid": 2.8, "r²SCAN+rVV10": 1.61, "rev-vdW-DF2": 1.39, "r²SCAN+rVV10 with spin–orbit coupling": 1.6, "G₀W₀ from r²SCAN, on HSE06's structure": 2.54}, "valence_band_from_the_vacuum_eV": {"HSE06": -5.97, "screened hybrid": -6.3, "r²SCAN+rVV10": -5.61, "rev-vdW-DF2": -5.6, "r²SCAN+rVV10 with spin–orbit coupling": -5.61}, "static_screening_length_in_r²SCAN+rVV10_Å": 28.5, "formation_energy_eV_per_formula_unit": {"HSE06": -1.3, "r²SCAN+rVV10": -0.51, "rev-vdW-DF2": -0.38}}, "formation_energy_when_neutral_eV": {"caution": "Some of these results are doubtful; see the notes after them.", "from non-magnetic bcc V, fcc Pd and solid Se (P3_121)": {"HSE06": 1.39, "r²SCAN+rVV10": 1.66, "rev-vdW-DF2": 2.24, "r²SCAN+rVV10 in VASP": 1.67}, "on the two limits": "They are lower bounds, since a guest's own compounds with the host's elements may form first, which can raise them by several eV.", "Se-rich, with V from non-magnetic bcc V": {"HSE06": 0.09, "r²SCAN+rVV10": 1.16, "rev-vdW-DF2": 1.86}, "Pd-rich, with V from non-magnetic bcc V": {"HSE06": 0.74, "r²SCAN+rVV10": 1.41, "rev-vdW-DF2": 2.05}, "notes_on_the_results": {"caution": ["At the charge 0 the same atoms were 0.1 eV lower as another defect, in r²SCAN+rVV10, which isn't counted."]}}, "energy_to_part_it_into_its_two_neutral_defects_eV": {"HSE06": 0.66, "r²SCAN+rVV10": 0.68, "rev-vdW-DF2": 0.73}, "charge_with_the_Fermi_level_at_mid_gap": {"HSE06": "0", "screened hybrid": "0", "r²SCAN+rVV10": "0", "rev-vdW-DF2": "0"}, "charges_stable_within_the_gap": {"HSE06": [1, 0, -1], "screened hybrid": [1, 0, -1]}, "charge_transition_levels": [{"transition": "(+1/0)", "caution": "Some of these results are doubtful; see the notes after them.", "from_the_vacuum_eV": {"HSE06": -5.82, "screened hybrid": -5.73, "r²SCAN+rVV10": -5.56, "rev-vdW-DF2": -5.5, "r²SCAN+rVV10 with spin–orbit coupling": -5.56, "r²SCAN+rVV10 in VASP": -5.56}, "above_the_valence_band_eV": {"HSE06": 0.16, "screened hybrid": 0.57, "r²SCAN+rVV10": 0.05, "rev-vdW-DF2": 0.09, "r²SCAN+rVV10 with spin–orbit coupling": 0.05}, "below_the_conduction_band_eV": {"HSE06": 2.05, "screened hybrid": 2.23, "r²SCAN+rVV10": 1.56, "rev-vdW-DF2": 1.3, "r²SCAN+rVV10 with spin–orbit coupling": 1.56}, "notes_on_the_results": {"caution": ["At the charge 0 the same atoms were 0.1 eV lower as another defect, in r²SCAN+rVV10, which isn't counted."]}}, {"transition": "(0/-1)", "caution": "Some of these results are doubtful; see the notes after them.", "from_the_vacuum_eV": {"HSE06": -4.19, "screened hybrid": -4.22, "r²SCAN+rVV10": -4.31, "rev-vdW-DF2": -4.64, "r²SCAN+rVV10 with spin–orbit coupling": -4.31, "r²SCAN+rVV10 in VASP": -4.32}, "above_the_valence_band_eV": {"HSE06": 1.79, "screened hybrid": 2.08, "r²SCAN+rVV10": 1.31, "rev-vdW-DF2": 0.95, "r²SCAN+rVV10 with spin–orbit coupling": 1.29}, "below_the_conduction_band_eV": {"HSE06": 0.43, "screened hybrid": 0.72, "r²SCAN+rVV10": 0.3, "rev-vdW-DF2": 0.44, "r²SCAN+rVV10 with spin–orbit coupling": 0.31}, "notes_on_the_results": {"caution": ["At the charge -1, r²SCAN+rVV10 has another shape or spin than HSE06, and rev-vdW-DF2 starts from that. At the charge 0 the same atoms were 0.1 eV lower as another defect, in r²SCAN+rVV10, which isn't counted."]}}], "agreement_of_the_methods": "HSE06, r²SCAN+rVV10 and rev-vdW-DF2 agree on the sign of the formation energy from the elements, and span 0.85 eV, or 38% of the largest. HSE06, screened hybrid, r²SCAN+rVV10 and rev-vdW-DF2 agree on its charge at mid-gap. From the vacuum, the 4 functionals' (+1/0) levels span 0.32 eV, or 14% of HSE06's gap. From the vacuum, the 4 functionals' (0/-1) levels span 0.45 eV, or 20% of HSE06's gap.", "states": [{"charge": 1, "method": "HSE06", "net_spin_μB": 2, "structure": "One V lies 0.28 Å along the normal and 0.57 Å sideways from a site of Pd, with 4 Se at 2.43, 2.48, 2.51 and 2.69 Å and 1 Pd at 3.41 Å. A site of Se is empty, and around it Pd–Se is 3.24 Å, against 3.74 Å in the perfect sheet. The two sites are 2.44 Å apart. The sheet bends by 0.3 Å across the cell.", "largest_moments_μB": ["V 2.25", "Se -0.12"], "Bader_charges_e": ["V +1.38"], "one_electron_levels_in_the_gap_eV": {"HSE06": ["1.24: up, empty, 60% on V, 32% on Se, 8% on Pd", "1.45: up, empty, 40% on Se, 32% on Pd, 29% on V", "1.56: up, empty, 43% on Se, 31% on V, 27% on Pd", "1.89: up, empty, 50% on Se, 34% on Pd, 16% on V", "1.48: down, empty, 53% on Se, 45% on Pd", "1.96: down, empty, 54% on Se, 34% on Pd, 12% on V", "2.01: down, empty, 56% on Se, 38% on Pd, 6% on V", "2.08: down, empty, 53% on Se, 37% on Pd, 10% on V"], "r²SCAN+rVV10 with spin–orbit coupling": ["0.52: empty", "0.85: empty", "0.93: empty", "1.00: empty", "1.29: empty", "1.33: empty", "1.40: empty", "1.45: empty"]}, "charge_correction_eV": 0.65, "nearest_atoms": ["V 0.85 0.47 -0.10", "Se -1.58 0.55 -0.03", "Se 1.81 -1.84 -0.33", "Se 3.42 0.96 -0.73", "Pd -1.58 -2.69 0.00", "Se 0.91 2.57 1.23", "Se 0.56 -3.37 0.97", "Pd -1.31 3.07 0.38", "Pd -4.16 0.11 0.02", "Se 4.76 -0.40 0.69", "Se 1.93 3.83 -0.52", "Se -3.74 -2.08 -0.88"], "next_states_found": [{"higher_by_eV": {"HSE06": 0.1}, "net_spin_μB": 2, "structure": "One Se lies 0.52 Å inwards and 0.85 Å sideways from a site of Se, with 1 V at 2.47 Å and 3 Pd at 2.60, 2.74 and 2.92 Å. One V lies 0.22 Å along the normal and 0.52 Å sideways from a site of Pd, with 5 Se at 2.47, 2.53, 2.57, 2.63 and 2.91 Å and 1 Pd at 3.48 Å. A site of Se is empty, and around it Pd–Pd is 4.02 Å, against 4.08 Å in the perfect sheet. The sheet bends by 0.2 Å across the cell."}, {"higher_by_eV": {"HSE06": 0.43}, "net_spin_μB": 4, "structure": "One V lies 0.45 Å along the normal and 0.45 Å sideways from a site of Pd, with 4 Se at 2.53, 2.56, 2.66 and 2.70 Å. A site of Se is empty, and around it Pd–Se is 3.30 Å, against 3.74 Å in the perfect sheet. The two sites are 2.44 Å apart. The sheet bends by 0.2 Å across the cell."}]}, {"charge": 0, "method": "HSE06", "net_spin_μB": 3, "structure": "One V lies 0.45 Å along the normal and 0.48 Å sideways from a site of Pd, with 4 Se at 2.53, 2.56 and 2.67 (×2) Å. A site of Se is empty, and around it Pd–Se is 3.24 Å, against 3.74 Å in the perfect sheet. The two sites are 2.44 Å apart. The sheet bends by 0.3 Å across the cell.", "largest_moments_μB": ["V 2.82"], "Bader_charges_e": ["V +1.22"], "one_electron_levels_in_the_gap_eV": {"HSE06": ["0.16: up, filled, 59% on Se, 21% on V, 20% on Pd", "1.68: up, empty, 53% on Se, 46% on Pd", "0.05: down, filled, 72% on Se, 27% on Pd", "1.67: down, empty, 54% on Se, 46% on Pd"], "r²SCAN+rVV10 with spin–orbit coupling": ["0.04 (×2): filled", "0.12: filled", "0.45: filled", "1.10 (×2): empty"]}, "nearest_atoms": ["V 0.89 0.45 -0.35", "Se -1.77 0.63 -0.37", "Se 1.83 -1.92 -0.61", "Pd -1.58 -2.59 -0.03", "Se 3.44 1.00 -0.96", "Se 0.80 2.50 1.12", "Se 0.59 -3.30 0.85", "Pd -4.23 0.17 0.05", "Se 4.71 -0.37 0.53", "Se 1.87 3.83 -0.55", "Pd -1.41 3.06 0.25", "Se -3.77 -2.00 -0.84"]}, {"charge": -1, "method": "HSE06", "net_spin_μB": 2, "structure": "One V lies 0.40 Å along the normal and 0.53 Å sideways from a site of Pd, with 4 Se at 2.55 (×2), 2.63 and 2.71 Å. A site of Se is empty, and around it Pd–Se is 3.52 Å, against 3.74 Å in the perfect sheet. The two sites are 2.44 Å apart. The sheet bends by 0.5 Å across the cell.", "largest_moments_μB": ["V 2.82", "Pd -0.49", "Se -0.14", "Se -0.06"], "Bader_charges_e": ["V +1.21"], "one_electron_levels_in_the_gap_eV": {"HSE06": ["0.10: up, filled, 71% on Se, 28% on Pd", "0.40: up, filled, 58% on Se, 23% on V, 19% on Pd", "2.13: up, empty, 50% on Se, 46% on Pd", "0.12: down, filled, 71% on Se, 26% on Pd", "1.09: down, filled, 56% on Se, 43% on Pd"], "r²SCAN+rVV10 with spin–orbit coupling": ["0.03: filled", "0.10: filled", "0.15 (×2): filled", "0.19: filled", "0.30: filled", "0.53: filled", "1.42 (×2): empty", "1.57: empty"]}, "charge_correction_eV": 0.66, "nearest_atoms": ["V 0.86 0.43 -0.16", "Se -1.73 0.79 0.11", "Se 1.85 -1.92 -0.39", "Se 3.42 1.01 -0.84", "Pd -1.48 -2.71 0.01", "Se 0.81 2.56 1.24", "Se 0.64 -3.38 1.01", "Pd -4.18 0.23 0.13", "Se -3.59 -1.87 -0.86", "Se 4.74 -0.34 0.62", "Se 1.87 3.86 -0.45", "Pd -1.39 3.20 0.47"], "next_states_found": [{"higher_by_eV": {"HSE06": 0.02}, "net_spin_μB": 4, "structure": "One V lies 0.42 Å along the normal and 0.52 Å sideways from a site of Pd, with 4 Se at 2.54, 2.57, 2.64 and 2.70 Å. A site of Se is empty, and around it Pd–Se is 3.53 Å, against 3.74 Å in the perfect sheet. The two sites are 2.44 Å apart. The sheet bends by 0.4 Å across the cell."}, {"higher_by_eV": {"HSE06": 0.25}, "net_spin_μB": 4, "structure": "One V lies 0.09 Å along the normal and 0.51 Å sideways from a site of Pd, with 4 Se at 2.55, 2.63 (×2) and 2.72 Å. A site of Se is empty, and around it Pd–Se is 3.35 Å, against 3.60 Å in the perfect sheet. The two sites are 2.43 Å apart. The sheet bends by 0.2 Å across the cell."}]}], "lowest_neutral_shapes_of_the_search": [{"method": "r²SCAN+rVV10, roughly, in the small cell", "above_the_lowest_eV": 0.0, "net_spin_μB": 3, "structure": "One V lies 0.44 Å along the normal and 0.49 Å sideways from a site of Pd, with 4 Se at 2.50, 2.52 and 2.63 (×2) Å. A site of Se is empty, and around it Pd–Se is 3.27 Å, against 3.75 Å in the perfect sheet. The two sites are 2.45 Å apart. The sheet bends by 0.2 Å across the cell."}, {"method": "r²SCAN+rVV10, roughly, in the small cell", "above_the_lowest_eV": 0.17, "net_spin_μB": 3, "structure": "One V lies 0.45 Å along the normal and 0.40 Å sideways from a site of Pd, with 4 Se at 2.52 (×2), 2.57 and 2.79 Å. A site of Se is empty, and around it Pd–Se is 2.71 Å, against 3.58 Å in the perfect sheet. The two sites are 2.43 Å apart. Of the host's atoms, these have drawn together: Pd–Se from 3.58 to 2.71 Å. The sheet bends by 0.2 Å across the cell."}, {"method": "r²SCAN+rVV10, roughly, in the small cell", "above_the_lowest_eV": 0.19, "net_spin_μB": 3, "structure": "One Se lies 0.99 Å inwards and 0.71 Å sideways from a site of Se, with 3 Pd at 2.59, 2.64 and 2.84 Å and 1 V at 2.70 Å. One V lies 0.41 Å sideways from a site of Pd, with 4 Se at 2.55, 2.57, 2.59 and 2.70 Å. A site of Se is empty. The sheet bends by 0.2 Å across the cell."}, {"method": "r²SCAN+rVV10, roughly, in the small cell", "above_the_lowest_eV": 0.34, "net_spin_μB": 1, "structure": "One Se lies 1.16 Å outwards and 0.61 Å sideways from a site of Se, with 1 V at 2.23 Å and 1 Pd at 2.53 Å. From it, that site's other neighbours are 1 Se at 3.52 Å. One Se lies 0.65 Å from the sheet's middle plane, in a hollow, with 3 Pd at 2.46, 2.51 and 2.66 Å. One V lies 0.13 Å along the normal and 0.92 Å sideways from a site of Pd, with 4 Se at 2.23, 2.40, 2.60 and 2.65 Å and 1 Pd at 3.30 Å. A site of Se is empty. A site of Se is empty, and around it Pd–Pd is 3.99 Å, against 4.06 Å in the perfect sheet. The sheet bends by 0.4 Å across the cell."}], "the_same_neutral_atoms_as_another_defect": {"lower_by_eV": {"r²SCAN+rVV10": 0.12}, "method": "r²SCAN+rVV10", "net_spin_μB": 1, "structure": "One Se lies 1.16 Å outwards and 0.44 Å sideways from a site of Se, with 1 V at 2.23 Å and 1 Pd at 2.49 Å. From it, that site's other neighbours are 1 Se at 3.64 Å. One V lies 0.61 Å inwards and 0.88 Å sideways from a site of Se, with 4 Se at 2.23, 2.38, 2.40 and 2.61 Å and 2 Pd at 3.10 Å. A site of Se is empty, and around it Pd–Se is 2.77 Å, against 3.75 Å in the perfect sheet. A site of Pd is empty, and around it Se–Se is 4.21 Å, against 4.86 Å in the perfect sheet. Of the host's atoms, these have drawn together: Pd–Se from 3.75 to 2.77 Å. The sheet bends by 0.3 Å across the cell."}, "run_times": ["r²SCAN+rVV10 single point in our DFT code (48 atoms): 26 s on 4 vCPUs (AMD EPYC).", "r²SCAN+rVV10 rough relaxations of the search, up to eight in turn, in our DFT code, 21 runs (47 atoms): 340 to 3,109 s each on 4 vCPUs (AMD EPYC 9755).", "relaxations with a learned potential, and not DFT (47 atoms): 6 s on one shared H100.", "r²SCAN+rVV10 single point in our DFT code, 6 runs (71 to 72 atoms): 30 to 230 s each on 16 vCPUs (AMD EPYC, AMD EPYC 9755).", "r²SCAN+rVV10 relaxation in our DFT code, 21 runs (71 atoms): 264 to 714 s each on 16 vCPUs (AMD EPYC 9755, AMD EPYC 9845, Intel Xeon 6975P-C).", "HSE06 single point in our DFT code (72 atoms): 16 s on one H200.", "HSE06 relaxation in our DFT code, 20 runs (71 atoms): 18 to 54 s each on one H100.", "r²SCAN+rVV10 search for a lower electronic state in our DFT code, 6 runs (71 atoms): 462 to 545 s each on 16 vCPUs (AMD EPYC 9755).", "HSE06 search for a lower electronic state in our DFT code, 4 runs (71 atoms): 42 to 52 s each on one H100.", "screened hybrid single point in our DFT code (72 atoms): 26 s on one H200.", "screened hybrid single point with a search for a lower electronic state in our DFT code, 4 runs (71 atoms): 88 to 123 s each on one H100.", "rev-vdW-DF2 single point in our DFT code (72 atoms): 23 s on 16 vCPUs (AMD EPYC).", "rev-vdW-DF2 relaxation with a search for a lower electronic state in our DFT code, 4 runs (71 atoms): 299 to 500 s each on 16 vCPUs (AMD EPYC 9755, Intel Xeon 6975P-C).", "r²SCAN+rVV10 spin–orbit single point in our DFT code (72 atoms): 11 s on one H200.", "r²SCAN+rVV10 spin–orbit single point with a search for a lower electronic state in our DFT code, 4 runs (71 atoms): 34 to 39 s each on one H100."]}